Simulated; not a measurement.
{"formula": "Dy2O3", "space_group": "C2/m", "property": "point defect", "of": {"defect": "interstitial Li"}, "method": {"name": "HSE06 supercell at one k-point, with the atoms held where r²SCAN left them after a search in PBEsol, and corrected for its size", "program": "VASP 6.6.1, with our DFT code for the band gap and the permittivities, and pydefect 0.10.1 for the correction", "known_error": "This sort of defect wasn't checked systematically, but donors' levels deeper than 0.1 eV were 0.3 eV from measured ones on average, and anion vacancies' 0.5 eV."}, "notes": ["Charges from +1 to −1 were calculated, in a supercell of 75 atoms whose images lie 10.2 Å apart. There, at one mean-value k-point, away from Γ, VASP relaxed ten defect structures with PBEsol, and then, with r²SCAN, the best at each charge that the defect held. A relaxation stops, often at its first step in the second functional, once it is predicted to gain under 4 meV more in the first or 8 meV in the second, and that gain is counted. One that runs out of steps may have up to 50 meV left. The size correction (after Kumagai and Oba) uses a static permittivity of 18 to 28 by axis.", "Each charge's spin was chosen in PBEsol, at a k-point that splits degenerate levels, so a higher one may be the true one. Only its likeliest places were calculated, so a lower one may have been missed. Only the nearest neighbours are listed, so longer bonds may be left out.", "The remaining notes are on the crystal's structure and ground state.", "Dy is calculated as trivalent, with its 4f electrons held in the core, so their moment and levels are left out. Its PAW file is pslibrary's, regenerated with an added f projector that was set by agreement with VASP.", "The gap in r²SCAN is usually too narrow, but the 4f levels that are left out, above all Pr's and Tb's, can really lie inside a wide gap, and make the real one narrower still."], "caution": "Some of these results are doubtful; see the notes after them.", "values": {"host_band_gap_eV": 5.56, "stable_charges": [1], "further_charges_may_be_stable": true, "transition_levels": []}, "structure": {"cell": {"a": 13.91, "b": 3.486, "c": 8.596, "beta": 100.07}, "sites": [["Dy", "4i", 0.135, 0, 0.487], ["Dy", "4i", 0.1907, 0, 0.1373], ["Dy", "4i", 0.4669, 0, 0.1869], ["O", "2a", 0, 0, 0], ["O", "4i", 0.0287, 0, 0.6564], ["O", "4i", 0.2941, 0, 0.3764], ["O", "4i", 0.3251, 0, 0.0299], ["O", "4i", 0.3721, 0, 0.7175]], "relaxed_in": "r²SCAN", "starting_structure": "a calculated one from the Open Quantum Materials Database"}, "ground_state": {"method": "r²SCAN", "program": "our DFT code", "energy_above_hull_meV_per_atom": 27, "magnetic_order_without_4f_moments": "none"}, "notes_on_the_results": {"notes": ["VASP then ran HSE06 on two of the defect's structures and on the perfect cell, with the atoms held. Those are the states that were stable in r²SCAN or might become so, and the hybrid hasn't tested any other charge. The valence-band top is the perfect cell's highest level, moved by r²SCAN's step from its k-point to the true top, and the gap of 5.6 eV is HSE06's by our DFT code. The 4f electrons of Dy are held in the core, so any band edge, level or trapping that they would bring is left out.", "The study in r²SCAN has these doubts. A charge more negative than 0 would be unusual for this defect, and isn't counted. Whether a charge more negative than +1 is stable isn't known, since that turns on an energy that this method can't give. The hybrid ran only on its structures, so a level beside a charge of −1 isn't settled here either.", "As the Fermi level rises through the gap, the defect's charge seems to go from +1 to −1. (+1/−1) isn't settled: at a charge of 0, the search for a trapped electron found only one that has at most a quarter of its orbital on any one atom, and whose depth this method can't give. Whatever that state's energy, the charges +1 and −1 cross 5.52 eV above the valence-band top and 0.04 eV below the conduction-band bottom, so the donor level is at least that deep. The charge of −1 may not be stable at all, since the state at a charge of 0 may lie lower.", "Counting from the valence-band top, the study from r²SCAN's energies, in the same gap, has (+1/−1) unsettled at 5.49 eV. Not all of that study's levels are settled.", "At a charge of +1, it has 5 O at 1.93 to 2.30 Å. At a charge of −1, with two unpaired electrons and 60% of the atoms' spin on five Dy and one Li, it has 4 O at 2.01 to 2.09 Å.", "At a charge of −1 the defect has more electrons than its kind usually holds. The extra electrons may be trapped on the host's atoms beside it, and no run shows whether they would be lower if trapped far away.", "HSE06 often makes so wide a gap too narrow, by a few tenths of an eV or, in the widest, by over 2 eV, so levels may lie further from one edge or both than is given, and one just inside the true gap may be missed.", "The remaining notes are on the crystal's structure and ground state.", "The crystal lies 27 meV per atom above another structure of this formula, one from the Materials Project in space group Ia-3."]}, "run_times": {"this_property": ["Our DFT code, r²SCAN single point (15 atoms, 60 k-points): 9 s on 4 vCPUs (AMD EPYC).", "Our DFT code, HSE06 single point with band energies (15 atoms, 36 k-points, bands at 4 k-points): 94 s on 16 vCPUs (AMD EPYC).", "Our DFT code, r²SCAN single point with band energies (15 atoms, 108 k-points, bands at 4 k-points): 11 s on 4 vCPUs (AMD EPYC).", "Our DFT code, r²SCAN DFPT Γ-point phonons, permittivity and Born charges with their ground state (15 atoms, 60 k-points, 80-point k-mesh for the field's response in a reduced basis, 192-point k-mesh for the sum of the electric susceptibility): 12 min on 16 vCPUs (Intel Xeon).", "pydefect, finite-size charge corrections, 17 runs: 2 to 4 s each on 4 vCPUs, summing to 45 s.", "Its runs, timed or not, include those on the perfect crystal, and the semilocal search for the defect's structures."]}}